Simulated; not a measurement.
{"formula": "Ba5CrN5", "space_group": "C2/m", "property": "surface energy and band edges", "of": {"face": "(1 1 -1)", "termination": "N, with 2 Ba at 0.71 Å beneath it as cut"}, "method": {"name": "r²SCAN+rVV10 on a slab, with HSE06 for the band edges that are marked so", "program": "dft", "known_error": "In our tests on ten faces, ionisation energies were on average 0.4 eV off in HSE06 and 0.8 in r²SCAN, and up to 1.1 and 1.7 too low (MgO), and seven faces' affinities 0.3 and 0.4 eV off on average, and up to 0.9 and 1.2; the surface energy is untested."}, "notes": ["The band edges given are the crystal's own.", "The surface stress is rough: in our test on one face of a metal, it went from 0.8 to 1.9 N/m with the mesh and the thickness.", "The cut breaks 12.4 Ba–N (2.73 to 3.03 Å) bonds per nm², for the two new faces together.", "The slab is bare and stoichiometric. A learned potential (PET-OMat) chose its cut and starting positions, from which r²SCAN+rVV10 relaxed it, with its middle held. A reconstruction may have been missed."], "caution": "Some of these results are doubtful; see the notes after them.", "structure": {"cell": {"a": 10.524, "b": 11.676, "c": 9.368, "beta": 111.1}, "sites": [["Ba", "4i", 0.0758, 0, 0.2019], ["Ba", "4i", 0.3363, 0, 0.0065], ["Ba", "4i", 0.3873, 0, 0.6157], ["Ba", "8j", 0.1705, 0.2647, 0.7562], ["Cr", "4g", 0, 0.2424, 0], ["N", "4i", 0.3496, 0, 0.3111], ["N", "8j", 0.0589, 0.3281, 0.1622], ["N", "8j", 0.1299, 0.1535, 0.9922]], "relaxed_in": "r²SCAN+rVV10", "starting_structure": "a calculated one from the Materials Project", "slab": {"atoms": 66, "thickness_A": 20.0, "surface_cell": {"a": 7.86, "b": 10.68, "gamma": 106.7}}}, "values": {"surface_energy_J_per_m2": 0.67, "ionisation_energy_eV": 2.64, "electron_affinity_eV": 2.43, "ionisation_energy_hse06_eV": 2.63, "electron_affinity_hse06_eV": 2.17, "work_function_eV": 2.53, "gap_at_face_eV": 0.0, "tensile_surface_stress_averaged_over_directions_N_per_m": 0.3, "outer_atoms_move_out_from_slab_middle_A": {"N": -0.39}}, "ground_state": {"method": "r²SCAN+rVV10", "program": "dft", "energy_above_hull_meV_per_atom": 0, "magnetic_order": "none"}, "notes_on_the_results": {"notes": ["The face has states of its own at the Fermi level. Moments or a larger reconstruction could open a gap and lower the energy.", "HSE06 was run on a mesh that is coarse for a slab with no gap, so its band edges are less sure.", "The remaining notes are on the crystal's structure and ground state.", "In r²SCAN+rVV10, a gap as narrow as this crystal's is often half the real one, or less."]}, "run_times": {"this_property": ["The learned potential PET-OMat, first guess at the structure, which DFT may not use (22 atoms): 11 s on 4 vCPUs (AMD EPYC).", "The learned potential PET-OMat, screening and relaxations of candidate slabs, 3 runs (at most 128 atoms): from 2.3 min (1 face) to 7.5 min (14 faces) on 16 vCPUs (AMD EPYC), summing to 13 min.", "r²SCAN+rVV10 relaxation in a fixed cell, 9 runs (cell with vacuum): from 32 s (44 atoms, 9 k-points, 5 steps) to 2.2 min (66 atoms, 20 k-points, 6 steps) on 16 vCPUs, summing to 10 min.", "r²SCAN+rVV10 single point, 12 runs: from 14 s (44 atoms, 9 k-points, cell with vacuum) to 2.6 min (66 atoms, 42 k-points, cell with vacuum) on 16 vCPUs (AMD EPYC), summing to 14 min.", "HSE06 single point with band energies, 4 runs (22 atoms, 45 k-points): from 36 s (bands at 3 k-points) to 41 s (bands at 17 k-points) on 32 vCPUs (AMD EPYC), summing to 2.5 min.", "HSE06 single point (22 atoms, 45 k-points): 27 s on 32 vCPUs (AMD EPYC).", "HSE06 single point, 3 runs (44 atoms, cell with vacuum): from 99 s to 2.6 min (both of those: 9 k-points) on 16 vCPUs (AMD EPYC), summing to 6.2 min.", "r²SCAN+rVV10 single point with band energies (22 atoms, 45 k-points, bands at 1 k-point): 10 s on 16 vCPUs (AMD EPYC).", "Together these used 13 vCPU-hours.", "These runs were for 3 cuts of its faces together."]}}